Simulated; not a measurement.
{"fragment": "PF3", "formula": "PF3", "face": "tetragonal MoSi₂(112)", "about": "Part of a network of reactions for the thermal atomic layer deposition of MoSi2 on itself. The slab was cut from the crystal at rev-vdW-DF2's lattice (a = 3.215, c = 7.867 Å), and is 8.3 Å thick, with its lowest 57% of atoms held and Si outermost. In rev-vdW-DF2 it had the lowest surface energy of 19 endings of 9 low-index faces that aren't polar, each in its smallest cell, at chemical potentials midway between those of the film's equilibria with its two neighbouring solids. In rev-vdW-DF2's tests of this slab with Cl, CO and an adatom, a finer k-mesh than the energies' moved an energy of adsorption by up to 0.02 eV (1.8%), a wider cell (where the site was the same) by 0.03 eV (2.3%), and more held layers by 0.09 eV (7.4%), where the percentages are of those energies' mean size. Its outer atoms shift off their symmetric places, in patterns that lie within 0.02 eV a cell of one another. The film is taken to be this form of the crystal, though it may grow in another, or be amorphous.", "method": "Plane-wave PAW DFT. rev-vdW-DF2 made the structures and vibrations, from starts that learned potentials proposed, and r²SCAN+rVV10, optB88-vdW and RPBE are single points on those structures. optB88-vdW is close kin to rev-vdW-DF2, so their agreement shows little, and RPBE has no dispersion, so it binds large fragments too weakly. A star marks what is adsorbed. Each fragment is alone in its cell on a clean face, where a film that grows is crowded and rough. Energies are electronic, with no zero-point energy unless they say so. The slab is Mo24Si60, with its lowest 48 atoms held, in a cell of 1.24 nm² by 25 Å, with a dipole correction. Its k-mesh is 2×2 shifted for structures and 3×3 for energies, which are extrapolated from a Gaussian smearing of 0.2 eV. Each energy had a search for lower electronic states. rev-vdW-DF2's also tested for a magnet, and the other methods have spin only where it found one. Free molecules and solids were relaxed in rev-vdW-DF2 too, in cells and meshes of their own, and each method has one cutoff for them and the slab. Atoms count as bonded within 1.22 times the sum of their covalent radii plus 0.1 Å, and hollows of different stacking aren't told apart. Wavenumbers are with the slab held still, so by the reduced mass the stretch of a bond to one of its atoms is too low, by up to about half where that atom is much the lighter.", "search": "The learned potential PET-MAD relaxed 112 starts, which were made by docking it at random sites. It then tried 64 changes to the lowest. Another learned potential relaxed 144 more starts. DFT relaxed 5 of the proposed structures.", "known_errors": ["Against 9 binding energies of H, O and small molecules on Ru, Rh and Ir, derived from measurements, the mean absolute error was 0.33 eV (29% of the mean size) in rev-vdW-DF2, 0.49 (43%) in r²SCAN+rVV10, 0.33 (29%) in optB88-vdW and 0.29 (25%) in RPBE. In rev-vdW-DF2, all of them were too strong. RPBE's error is mostly that of NH₃ and two alkanes, which it binds too weakly or not at all. In rev-vdW-DF2, 7 differences between them of over 0.2 eV (0.61 on average) were 25% off, and 100% had the right sign. So rev-vdW-DF2 missed our pass mark (0.2 eV and 25%, with differences under 50% off and 85% right in sign). Trends between faces are barely tested. No measured case had a halogen, a precursor or a large ligand, or was on Mo or a compound.", "A random 75 early fragments were searched again, about three times as hard and from another seed. In rev-vdW-DF2 that found a state over 0.1 eV lower (3% of a mean formation energy) in 6 of them, by at most 0.8 eV. The larger ones among them had had about 50 to 65 starts on PET-MAD, where later ones have 112."], "first_starts_that_became_something_else_on_PET-MAD": {"PF2* + F*": 26, "PF* + 2 F*": 12}, "adsorption_energy_eV": {"reaction": "PF3(g) → PF3*", "rev-vdW-DF2": -0.4, "r²SCAN+rVV10": -0.6, "optB88-vdW": -0.38, "RPBE": 0.29, "range": "0.89 eV, 213% of their mean size (0.22 eV without RPBE)", "signs": "differ, but only by RPBE's"}, "formation_energy_eV": {"reaction": "3 HF(g) + PH3(g) → PF3* + 3 H2(g)", "rev-vdW-DF2": -1.8, "r²SCAN+rVV10": -2.0, "optB88-vdW": -1.92, "RPBE": -0.73, "range": "1.27 eV, 79% of their mean size (0.20 eV without RPBE)", "signs": "agree"}, "desorption": {"about": "Whole, by detailed balance with an ideal gas, assuming that every collision sticks with no barrier, on 15 sites a nm². It may react sooner. The adsorbate's atoms vibrate harmonically on a rigid slab, with imaginary modes and those under 50 cm⁻¹ raised to that, which understates the entropy of what is loosely bound.", "°C": [200, 300, 400], "rev-vdW-DF2_zero_point_change_on_adsorbing_eV": 0.05, "free_energy_of_adsorption_at_10_Pa_eV": {"r²SCAN+rVV10": [0.7, 0.96, 1.21]}, "log10_rate_constant_per_s": {"r²SCAN+rVV10": [11.4, 12.3, 12.9]}, "unbound_at_this_structure_or_too_weakly_bound_for_a_rate_in": ["rev-vdW-DF2", "optB88-vdW", "RPBE"]}, "in_rev-vdW-DF2": {"bonded": "P to 1 Mo and 1 Si", "bonds_to_the_slab_Å": {"P2–Mo(s)": [2.38], "P2–Si(s)": [2.75]}, "own_bonds_Å": {"F1–P2": 1.59, "P2–F3": 1.61, "P2–F4": 1.59}, "bader_charge_e": -0.28, "bader_charges_e": {"F1": -0.8, "P2": 2.12, "F3": -0.8, "F4": -0.8}, "work_function_eV": {"clean": 4.58, "with_it": 4.78}, "d_band_centre_of_the_bonded_atoms_when_clean_eV": -0.28, "largest_move_of_a_slab_atom_Å": 0.43, "wavenumbers_cm-1": "46 71 82 178 195 211 330 364 481 724 782 802", "poses_and_their_eV_above_it_on_the_structures_mesh": [["P to 1 Mo and 1 Si", 0.0], ["P to 1 Si", 0.04]], "structure_Å": "F1 0.00 0.00 2.32; P2 -0.47 1.21 1.40; F3 0.36 2.31 2.22; F4 -1.84 1.52 2.13; Mo(s) -0.28 1.13 -0.98; Si(s) -1.86 -0.73 0.02"}, "run_times": ["a search for a fragment's poses with the learned potential PET-MAD (88 atoms): 507 s on 16 vCPUs (AMD EPYC).", "relaxations with a learned potential, and not DFT (88 atoms): 29 s on one shared H100.", "rev-vdW-DF2 relaxation of a slab, 6 runs (84 to 88 atoms): 23 to 282 s each on 16 vCPUs (AMD EPYC).", "rev-vdW-DF2 single point on a slab, with a search for lower electronic states, 4 runs (84 to 88 atoms): 16 to 336 s each on 16 vCPUs (AMD EPYC).", "r²SCAN+rVV10 single point on a slab, with a search for lower electronic states, 2 runs (84 to 88 atoms): 92 to 173 s each on 16 vCPUs (AMD EPYC).", "optB88-vdW single point on a slab, with a search for lower electronic states, 2 runs (84 to 88 atoms): 29 to 63 s each on 16 vCPUs (AMD EPYC).", "RPBE single point on a slab, with a search for lower electronic states, 2 runs (84 to 88 atoms): 41 to 60 s each on 16 vCPUs (AMD EPYC).", "rev-vdW-DF2 force constants of an adsorbate by finite differences in the DFT code (88 atoms): 388 s on 16 vCPUs (AMD EPYC)."]}